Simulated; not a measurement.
{"formula": "BaSi4O9", "space_group": "P321", "property": "point defect", "of": {"defect": "Si vacancy", "site": ["Si", "2d", "1/3", "2/3", 0.9032]}, "method": {"name": "r²SCAN supercell at one k-point, searched from several starting structures in PBEsol, corrected for its size, and set against HSE06's band edges", "program": "VASP 6.6.1, with our DFT code for the band edges and the permittivity, and pydefect 0.10.1 for the correction"}, "notes": ["Only the nearest neighbours are listed, so longer bonds may be left out.", "The remaining notes are on the crystal's structure and ground state.", "The measured crystal that matches it was made under high pressure, and may be only metastable at normal pressure.", "A real form can lie above another if it is made at high pressure or temperature. DFT can also misrank two forms, as r²SCAN puts rutile above anatase, and hcp Co above bcc.", "The gap in r²SCAN is typically 20 to 30% too narrow, by our tests."], "caution": "Some of these results are doubtful; see the notes after them.", "values": {"stable_charges": null, "transition_levels": null, "formation_energy_with_fermi_level_at_valence_band_top_eV": null, "formation_energy_with_fermi_level_in_mid_gap_eV": null}, "structure": {"cell": {"a": 11.266, "c": 4.487}, "sites": [["Ba", "3e", 0.3343, 0, 0], ["Si", "1a", 0, 0, 0], ["Si", "2d", "1/3", "2/3", 0.9032], ["Si", "3f", 0.8188, 0, 0.5], ["Si", "6g", 0.1477, 0.6649, 0.4125], ["O", "3f", 0.5289, 0, 0.5], ["O", "6g", 0.0713, 0.1491, 0.7657], ["O", "6g", 0.1114, 0.7863, 0.33], ["O", "6g", 0.186, 0.6018, 0.1308], ["O", "6g", 0.2586, 0.7406, 0.6759]], "relaxed_in": "r²SCAN", "starting_structure": "a measured one from the Crystallography Open Database"}, "ground_state": {"method": "r²SCAN", "program": "our DFT code", "energy_above_hull_meV_per_atom": 30, "magnetic_order": "none"}, "notes_on_the_results": {"notes": ["Charges from +2 to −4 were calculated, in a supercell of 126 atoms whose images lie 11.3 Å apart. There, at one mean-value k-point, away from Γ, VASP relaxed 58 defect structures with PBEsol, and then, with r²SCAN, the best at each charge that the defect held. A relaxation stops, often at its first step in the second functional, once it is predicted to gain under 4 meV more in the first or 8 meV in the second, and that gain is counted. One that runs out of steps may have up to 50 meV left. The size correction (after Kumagai and Oba) uses a static permittivity of 8.3 to 9.2 by axis. Of three sites it is on the one that is lowest at a charge of −4, by 0.17 and 1.09 eV in PBEsol. Its other charges were started only there, and on another site its levels may differ. Of the four sites that Si has, only three were calculated.", "The band edges are HSE06's, by our DFT code, 6.5 eV apart. Aligned by the mean electrostatic potential, HSE06's valence-band top lies 0.86 eV below r²SCAN's, and its conduction-band bottom 0.31 eV above r²SCAN's, whose gap is 5.29 eV with the supercell's settings. Unless it is said below, a deep level stays put while those edges move, so its depth changes by that edge's shift.", "The defect's levels aren't settled, since at a charge of −2 a run didn't finish or didn't settle.", "The study goes on without counting those runs of the defect, so none of the numbers below is settled. As the Fermi level rises through the gap, the defect's charge goes from +2 to 0, then −1, then −2, then −4. (+2/0) lies 1.10 eV above the valence-band top and 5.35 eV below the conduction-band bottom. It takes more than one electron at once, but there the charge +1 lies 0.03 eV higher, so near that a negative U isn't shown. (0/−1) lies 2.14 eV above the valence-band top and 4.31 eV below the conduction-band bottom. (−1/−2) lies 2.72 eV above the valence-band top and 3.73 eV below the conduction-band bottom. (−2/−4) lies 2.78 eV above the valence-band top and 3.68 eV below the conduction-band bottom. It takes more than one electron at once, but there the charge −3 lies 0.06 eV higher, so near that a negative U isn't shown.", "At a charge of −4, one O atom nearby moves 1.0 Å, and then has 2 Si at 1.69 to 1.73 Å, while 8 other O atoms move 0.5 to 1.0 Å. At a charge of −2, one O atom nearby moves 1.0 Å, and then has 1 O at 1.47 Å and 1 Si at 1.77 Å, while 4 other O atoms move 0.5 to 0.9 Å. At a charge of −1, with one unpaired electron and 85% of the atoms' spin on two O, one O atom nearby moves 1.3 Å, and then has 2 Si at 1.59 to 1.89 Å, while 4 other O atoms move 0.9 to 1.2 Å, and two O have formed a bond of 1.33 Å. At a charge of 0, one O atom nearby moves 1.0 Å, and then has 1 O at 1.50 Å and 1 Si at 1.79 Å, while 4 other O atoms move 0.5 to 0.9 Å, and 4 atoms have between them formed 2 O–O bonds of 1.49 Å. At a charge of +2, its 6 nearest O (at first 1.77 Å away) move about 0.05 Å outwards, and 6 atoms have between them formed 3 O–O bonds of 1.47 Å.", "Formation energy, not settled: 5.35 eV with the Fermi level in mid-gap (5.64 eV at the valence-band top and −7.55 eV at the conduction-band bottom), under the conditions of growth that favour the defect most, with a chemical potential, counted from the element at 0 K, of −6.86 eV for Si, in equilibrium with O₂ gas at 1000 K and 1 bar and solid SiO₂ from the Materials Project. Under the conditions that favour it least, it costs 6.86 eV more. Where the energy is below zero, the defect would form until it had moved the Fermi level. These energies put the crystal 30 meV per atom above its competing phases of other formulas, which is within the functional's error, so it is taken as level with them, which narrows the chemical potentials' range or fixes them.", "At a charge of −2 the defect can capture an electron from the conduction-band bottom, which frees 3.62 eV. Its luminescence isn't settled, since with the atoms held the charge of −3 didn't stay on the defect, so these numbers are only for information. The atoms then rearrange, by 14.4 amu^½ Å in mass-weighted distance, and give 4.51 eV to phonons, which is more than that, so it gives off no light. Of that relaxation, 0.16 eV is the correction for the cell's size, mostly for the ions' polarisation beyond it. The motion and its forces are only those within the cell. An atom moves by 1.5 Å or more, so that distance is too long if a like site lies nearer. By the forces that set off that motion, the phonons' mean energy is 11 meV, and so the Huang–Rhys factor is 403. The two states' parabolas cross 0.04 eV up, which is the classical barrier to capture without light. Any error in HSE06's gap passes into these energies. This capture is at the level (−2/−3), 2.84 eV above the valence-band top and 3.62 eV below the conduction-band bottom. That isn't among the levels above, since the state at a charge of −3 misses being stable by 0.06 eV where it comes nearest. In that state, with one unpaired electron and 72% of the atoms' spin on two O, its 6 nearest O (at first 1.77 Å away) move by up to 0.4 Å outwards.", "At a charge of +2 and −2 at least one starting structure didn't settle, or rearranged the whole cell, and is left out. At a charge of −2 or above, the vacancy's holes can bond the anions around it in many ways. So further starting structures brought those anions together, or moved one towards the empty site. The most promising new structures, if any, were also relaxed in r²SCAN, and count where it finds them clearly lower. A still lower one isn't ruled out.", "The remaining notes are on the crystal's structure and ground state.", "The crystal's relaxation began in space group P3 with 42 atoms in the primitive cell, and ended within 0.03 Å of the higher symmetry of space group P321.", "Another structure of this formula, one from the Materials Project in space group P-6c2, lies 21 meV per atom below the crystal."], "on_the_method": {"known_error": "This sort of defect wasn't checked systematically, but donors' levels deeper than 0.1 eV were 0.4 eV from measured ones on average, and anion vacancies' 0.6 eV; formation energies were 0.5 eV off for Schottky and Frenkel pairs, nearly all in halides, and a like calculation of neutral oxygen vacancies was 0.8 eV off."}}, "run_times": {"this_property": ["Our DFT code, r²SCAN single point (42 atoms, 20 k-points): 67 s on 4 vCPUs (AMD EPYC 7R43).", "Our DFT code, HSE06 single point with band energies (42 atoms, 20 k-points, bands at 1 k-point): 3.0 min on 16 vCPUs (AMD EPYC).", "Our DFT code, r²SCAN single point with band energies (42 atoms, 45 k-points, bands at 4 k-points): 14 s on 16 vCPUs (AMD EPYC).", "Our DFT code, r²SCAN DFPT Γ-point phonons, permittivity and Born charges with their ground state (42 atoms, 20 k-points, further k-points of its own for the field's response): 2.5 min on 16 vCPUs (AMD EPYC).", "pydefect, finite-size charge corrections, 47 runs: 2 to 4 s each on 4 vCPUs (AMD EPYC), summing to 2.3 min.", "Its runs, timed or not, include those on the perfect crystal, and any on an element, but not those behind its hull of competing phases."]}}